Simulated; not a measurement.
{"formula": "AgInP2Se6", "space_group": "P-31c", "property": "point defect", "of": {"defect": "S on Se's site"}, "method": {"name": "DD-RSH-CAM supercell at one k-point, with the atoms held where r²SCAN+rVV10 left them after a search in PBEsol, and corrected for its size", "program": "VASP 6.6.1, with our DFT code for the band gap and the permittivities, and pydefect 0.10.1 for the correction"}, "notes": ["Charges from +2 to −2 were calculated, in a supercell of 60 atoms whose images lie 11.2 Å apart. There, at one mean-value k-point, away from Γ, VASP relaxed 15 defect structures with PBEsol, and then, with r²SCAN+rVV10, the best at each charge that the defect held. A relaxation stops, often at its first step in the second functional, once it is predicted to gain under 4 meV more in the first or 8 meV in the second, and that gain is counted. One that runs out of steps may have up to 50 meV left. The size correction (after Kumagai and Oba) uses a static permittivity of 6.7 to 16.1 by axis.", "An electron that might trap itself beside it wasn't sought. Only the nearest neighbours are listed, so longer bonds may be left out.", "The remaining notes are on the crystal's structure and ground state.", "r²SCAN+rVV10 puts Cu's and Ag's filled d levels too high, so such a compound's gap is typically 0.6 to 1.1 eV too narrow, and can close."], "caution": "Some of these results are doubtful; see the notes after them.", "values": {"host_band_gap_eV": 1.76, "stable_charges": [0], "transition_levels": []}, "structure": {"cell": {"a": 6.492, "c": 13.416}, "sites": [["Ag", "2c", "1/3", "2/3", 0.25], ["In", "2a", 0, 0, 0.25], ["P", "4f", "1/3", "2/3", 0.6656], ["Se", "12i", 0.0159, 0.3373, 0.6183]], "relaxed_in": "r²SCAN+rVV10", "starting_structure": "a measured one from the Crystallography Open Database"}, "ground_state": {"method": "r²SCAN+rVV10", "program": "our DFT code", "energy_above_hull_meV_per_atom": 0, "magnetic_order": "none"}, "notes_on_the_results": {"notes": ["VASP then ran DD-RSH-CAM on two of the defect's structures and on the perfect cell, with the atoms held. Those are the states that were stable in r²SCAN or might become so, and the hybrid hasn't tested any other charge. The valence-band top is the perfect cell's highest level, moved by r²SCAN's step from its k-point to the true top, and the gap of 1.8 eV is DD-RSH-CAM's by our DFT code. DD-RSH-CAM's share of exact exchange falls from 100% at short range to 13% at long range, which is the inverse of the crystal's electronic permittivity, and is half way between at 0.4 Å.", "The defect is neutral at every Fermi level, with no level found in the gap. No positive state was found to be stable in the gap. No negative state was found to be stable in the gap.", "Counting from the valence-band top, the study from r²SCAN+rVV10's energies, in HSE06's gap of 1.4 eV, has (+1/0) at 0.10 eV. That puts (+1/0) 1.35 eV below HSE06's conduction-band bottom. That study's energy at a charge of +1 isn't plain r²SCAN's, whose self-interaction tends to spread a carrier. The trapped hole's energy is taken from its orbital, as calculated in the same structure without that carrier.", "At a charge of 0, it has 1 P at 2.02 Å, where Se had 1 P at 2.19 Å.", "In DD-RSH-CAM some of the charge is in a band at a charge of +1, so that state is left out.", "These further numbers aren't settled. A state at a charge of +1 isn't counted, since some of the charge is in a band. If it is counted, then by DD-RSH-CAM's own states, at +1 and 0, (+1/0) lies 0.10 eV above the valence-band top. The energy of so spread a hole depends on the cell. At its one k-point, the perfect crystal's highest filled level lies 0.10 eV below the valence-band top, and the hole gains up to 0.20 eV by exchange with itself."], "on_the_method": {"known_error": "This sort of defect wasn't checked systematically, but donors' levels deeper than 0.1 eV were 0.4 eV from measured ones on average, and anion vacancies' 0.2 eV."}}, "run_times": {"this_property": ["Our DFT code, r²SCAN DFPT permittivity and Born charges with their ground state (20 atoms, 75 k-points, further k-points of its own for the field's response): 7.2 min on 4 vCPUs (Intel Xeon 6975P-C).", "Our DFT code, RPA@r²SCAN dielectric matrix at one q-point with its ground state (20 atoms, 4 k-points, 2,043 empty bands, 150 eV screening cutoff): 1.8 min on 16 vCPUs (AMD EPYC).", "Our DFT code, DD-RSH-CAM single point (20 atoms, 48 k-points): 4.0 min on 16 vCPUs (AMD EPYC).", "Our DFT code, DD-RSH-CAM's screened stand-in single point with band energies (20 atoms, 48 k-points, bands at 2 k-points): 3.1 min on 32 vCPUs (AMD EPYC).", "Our DFT code, r²SCAN single point, 2 runs (20 atoms): 15 s (32 k-points) and 25 s (108 k-points) on 4 vCPUs (AMD EPYC).", "Our DFT code, r²SCAN single point with band energies, 5 runs (20 atoms, 75 k-points): from 8 s (bands at 15 k-points) to 16 s (bands at 55 k-points) on 16 vCPUs (AMD EPYC), summing to 51 s.", "Our DFT code, HSE06 single point with band energies (20 atoms, 48 k-points, bands at 2 k-points): 2.8 min on 32 vCPUs (AMD EPYC).", "Our DFT code, HSE06 single point (20 atoms, 48 k-points): 3.5 min on 16 vCPUs (AMD EPYC).", "Our DFT code, r²SCAN single point with band energies (20 atoms, 48 k-points, bands at 4 k-points): 24 s on 4 vCPUs (AMD EPYC).", "Our DFT code, r²SCAN DFPT Γ-point phonons, permittivity and Born charges with their ground state (20 atoms, 75 k-points, further k-points of its own for the field's response): 3.4 min on 16 vCPUs (AMD EPYC).", "pydefect, finite-size charge corrections, 26 runs: 2 to 5 s each on 4 vCPUs (AMD EPYC), summing to 75 s.", "Its runs, timed or not, include those on the perfect crystal, and the semilocal search for the defect's structures."]}}